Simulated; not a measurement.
{"formula": "C14H16AuS6", "space_group": "P-1", "property": "Mössbauer parameters", "of": {"nucleus": "197Au"}, "method": {"name": "r²SCAN+rVV10", "program": "dft", "known_error": "Those of linear gold(I) were 11 to 38% too small, and those of square-planar gold(III) up to 1.9 mm/s off, most of all where the measured one is near zero."}, "notes": ["Spin–orbit coupling is left out, which can move the gradients at and beside Au. In our tests it moved some heavy elements' by next to nothing, and Bi's in Bi₂Se₃ by over half.", "The line was fitted to shifts from −1.47 to +2.45 mm/s, so one outside that range may be further off."], "values": {"sites": {"Au": {"isomer_shift_mm_per_s": null, "quadrupole_splitting_mm_per_s": 1.61, "Vzz_1e21_V_per_m2": 14.0, "asymmetry": 0.74, "Vzz_axis": "at 90° to its shortest bond (to S)"}}}, "structure": {"cell": {"a": 6.016, "b": 7.336, "c": 10.321, "alpha": 99.57, "beta": 98.37, "gamma": 109.12}, "sites": [["Au", "1a", 0, 0, 0], ["C", "2i", 0.1667, 0.951, 0.3903], ["C", "2i", 0.2969, 0.5608, 0.5866], ["C", "2i", 0.3383, 0.9483, 0.3004], ["C", "2i", 0.3672, 0.9521, 0.8221], ["C", "2i", 0.3995, 0.1523, 0.8411], ["C", "2i", 0.5069, 0.6864, 0.7039], ["C", "2i", 0.4829, 0.1049, 0.2586], ["H", "2i", 0.0646, 0.0435, 0.3642], ["H", "2i", 0.0377, 0.8028, 0.3819], ["H", "2i", 0.1262, 0.5594, 0.6117], ["H", "2i", 0.262, 0.0111, 0.4959], ["H", "2i", 0.2904, 0.4081, 0.5624], ["H", "2i", 0.3145, 0.62, 0.4967], ["H", "2i", 0.3228, 0.3156, 0.3201], ["H", "2i", 0.488, 0.6218, 0.792], ["S", "2i", 0.1647, 0.7902, 0.8909], ["S", "2i", 0.2398, 0.2668, 0.9273], ["S", "2i", 0.3807, 0.7294, 0.2392]], "relaxed_in": "r²SCAN+rVV10", "starting_structure": "a measured one from the Crystallography Open Database"}, "ground_state": {"method": "r²SCAN+rVV10", "program": "dft", "energy_above_hull_meV_per_atom": 110, "magnetic_order": "none"}, "notes_on_the_results": {"notes": ["The parameters are for atoms at rest. Velocities are for the γ ray of 77.3 keV. The splitting has the sign of eQVzz, for the ground level's tabulated quadrupole moment Q of +547 mb (Stone, IAEA, INDC(NDS)-0833, 2021).", "At Au the isomer shift comes out as +3.04 mm/s.", "By Löwdin's projections in the DFT code, Au's d orbitals hold 9.32 electrons, and dxy + dx²−y² − (dxz + dyz)/2 − dz² is −0.48, with z along the axis of Vzz. These counts move charge from anions to cations, so they compare only between sites with like neighbours, and to about 0.03 electron. A positive imbalance makes Vzz more positive, but uneven p orbitals, which aren't counted, often outweigh it.", "The isomer shift is against a source in Pt, from the density at the nucleus by a straight line that is fitted to the measured shifts of 12 sites. It misses those by nearly a fifth of their range, so the shift isn't given as a value.", "The remaining notes are on the crystal's structure and ground state.", "Its volume ends 6% smaller than in the measured structure from which it began. The calculation leaves out thermal and zero-point expansion.", "The ground state's Fermi level lies about 0.3 eV below a gap of about 0.4 eV, with 1 hole between them for every 37 atoms."]}, "run_times": {"this_property": ["r²SCAN+rVV10 single point with electric field gradients (37 atoms, 315 k-points): 2.5 min on 4 vCPUs (Intel Xeon).", "r²SCAN+rVV10 single point with electric field gradients on a coarser k-mesh as a check (37 atoms, 144 k-points): 1.9 min on 4 vCPUs (Intel Xeon).", "r²SCAN+rVV10 single point (37 atoms, 252 k-points): 49 s on 16 vCPUs (AMD EPYC).", "Together these used 31 vCPU-minutes."]}}